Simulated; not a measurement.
{"formula": "K3Ag2NiF9", "space_group": "P-3m1", "property": "magnetic ground state among collinear orders", "method": {"name": "r²SCAN+U (U = 2.4 eV on Ni)", "program": "dft", "known_error": "On oxides and halides with a U in our tests, it told rightly whether a magnet has a net moment or is an antiferromagnet in 158 of 184, missed measured ordered moments by 0.3 μB on average, and gave an order to 10 of 11 that really have none. Its competing phases and elements may have used any of our builds. Put on one zero, their energies agreed within 0.13 meV per atom in nine of ten, but about one magnetic run in fifty ended in another state."}, "notes": ["The moments are spins alone, and a site's is that within a sphere whose radius is about 0.4 of its atom's shortest bond.", "A label such as F1 counts that element's sites, in the structure's order.", "The polarisation is averaged over about 0.1 eV, and is negative since it favours the spin of the negative moments."], "caution": "Some of these results are doubtful; see the notes after them.", "values": {"magnetic_order": "ferrimagnetic", "kind_of_order_is_decided_in_this_method": true, "net_moment_μB_per_formula_unit": 0.0, "site_moments_μB": {"Ag": 0.53, "Ni": -1.62, "F1": 0.15, "F2": 0.03}, "spin_polarisation_at_fermi_level_percent": -100, "whole_band_gap_of_the_insulating_spin_eV": 4.24, "list_of_orders": [{"order": "parallel spins on Ni with Ag opposed", "energy_meV_per_magnetic_atom": 0}, {"order": "spins opposed in none of the Ni–Ni pairs at 5.96 Å and half at 7.32 Å (0.2 to 0.5 μB on Ag)", "energy_meV_per_magnetic_atom": 15.9}, {"order": "spins opposed in 2/3 of the Ni–Ni pairs at 5.96 Å and all at 7.32 Å (0.4 μB on Ag)", "energy_meV_per_magnetic_atom": 32}, {"order": "spins opposed in none of the Ni–Ni pairs at 5.96 Å and all at 7.32 Å (0.2 μB on Ag)", "energy_meV_per_magnetic_atom": 34}]}, "structure": {"cell": {"a": 5.958, "c": 7.316}, "sites": [["K", "1a", 0, 0, 0], ["K", "2d", "1/3", "2/3", 0.3347], ["Ag", "2d", "1/3", "2/3", 0.822], ["Ni", "1b", 0, 0, 0.5], ["F", "3e", 0.5, 0, 0], ["F", "6i", 0.1564, 0.8436, 0.6543]], "relaxed_in": "r²SCAN+U (U = 2.4 eV on Ni)", "starting_structure": "a calculated one from the Alexandria database"}, "ground_state": {"method": "r²SCAN+U", "program": "dft", "energy_above_hull_meV_per_atom": 15}, "notes_on_the_results": {"notes": ["By their coarse meshes of k-points, the list's energies can be several meV off.", "Spins are opposed in all of the Ag–Ni pairs at 4.17 Å and in none of the Ag–Ag pairs at 4.31 Å. The pairs that F bridges at over 140° are Ag–F–Ni at 4.17 Å (179°), all opposed; and Ag–F–Ag at 4.31 Å (180°), all parallel.", "This is the lowest state found from 11 collinear starts. The list's distances and energies, per Ag or Ni atom, are from rougher runs with fewer k-points, on the structure relaxed from parallel spins. With the two compared states relaxed and with the full k-points, the best other state of short period whose large spins aren't parallel (spins opposed in 2/3 of the pairs at 5.96 Å and all at 7.32 Å) lies 26 meV per Ag or Ni atom higher. An order that turns over less often, as with two layers up and two down, or unevenly, as with one spin in four, lies closer to parallel spins, at +14.2 meV per Ag or Ni atom with the full k-points, but isn't counted as the best other state. The list leaves out further states, from +39 up.", "The electrons with a U may settle in several states, and this is the lowest that a search found in this cell.", "The ground state's Fermi level lies about 1.1 eV below a gap of about 2.9 eV, with 2 holes between them for every 15 atoms. It is a half-metal, with its gap in the spin of the positive moments.", "The crystal comes out as a metal with its U, which suits insulators: a U favours moments, and an order of charges or orbitals that would open a gap can be missed."]}}